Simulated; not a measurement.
{"formula": "Fe4Rh5Pt", "space_group": "P4/mmm", "property": "optical response and colour of a metal", "method": {"name": "r²SCAN", "program": "dft", "known_error": "In our tests on 21 metals, its reflectance near 633 nm missed the measured one by 4 percentage points in the median, but by 19 to 28 in copper, TiN and AuAl₂, and in an earlier test by 38 in VN."}, "notes": ["The spectrum is that of independent particles, without local fields or spin–orbit coupling. The free electrons' damping isn't calculated, but taken as 0.1 eV. The transitions between bands are smeared by 0.1 eV, and their lifetimes, which would smooth peaks and dips, are left out.", "A reflectance is a flat surface's at normal incidence, and the colour is that of its mirror reflection in daylight. They and ε are means over polarisations. The film is free-standing and has that mean ε, and the sunlight is AM1.5G. The sphere is far smaller than the wavelength, and a value for a range is a mean over photon energy. The dip is the lowest clear local minimum from 390 to 750 nm, and its place is only rough.", "These are the figures of the magnetic order that is given, and can change much with that order. The plasma energy and colour can be far off if the moments are false.", "The lowest plasmon is taken as the first energy at which ε₁ rises through zero with an ε₂ under 2, or under 5 if that zero is sharp. The strongest peak of energy loss can lie far higher. Over 8 eV ε₁ often grazes zero, so the plasmon can be many eV wide, and another zero could have counted. Its energy hasn't been tested against measurement.", "The remaining notes are on the crystal's structure and ground state.", "r²SCAN puts the magnetic metals Cr, Fe and Co too low in energy beside many of their compounds, so one that has been made can seem unstable, most of all where that element is among its competing phases.", "The magnetic orders were compared without spin–orbit coupling, which is strong on Rh, and can change which is lowest.", "r²SCAN can give a metal moments that are too large, or that the real one lacks, and can choose the wrong order."], "caution": "The crystal's structure or ground state is in some doubt; see the notes after the results.", "structure": {"cell": {"a": 2.969, "c": 15.566}, "sites": [["Fe", "2g", 0, 0, 0.0976], ["Fe", "2g", 0, 0, 0.2932], ["Rh", "1c", 0.5, 0.5, 0], ["Rh", "2h", 0.5, 0.5, 0.1929], ["Rh", "2h", 0.5, 0.5, 0.3815], ["Pt", "1b", 0, 0, 0.5]], "relaxed_in": "r²SCAN", "starting_structure": "a calculated one from the Alexandria database"}, "values": {"unscreened_plasma_energy_of_free_electrons_eV": 5.04, "least_unscreened_plasma_energy_over_polarisations_eV": 3.83, "polarisation_of_plasmon_and_onset": "across c", "lowest_plasmon_eV": 19.9, "interband_onset_eV": null, "reflectance_percent": {"450 nm": 59, "550 nm": 58, "633 nm": 58, "650 nm": 58}, "permittivity_at_633_nm": {"ε1": 1.4, "ε2": 28}, "dip_in_reflectance": {"wavelength_nm": 540, "reflectance_percent": 58}, "interband_ε2": {"0.5 eV": 51, "0.75 eV": 50, "1 eV": 44, "1.25 eV": 34, "1.5 eV": 31, "2 eV": 28, "3 eV": 22, "5 eV": 6.3}, "colour_CIELAB": {"L*": 81, "a*": 0, "b*": -1, "C*": 1}, "sunlight_absorbed_by_an_opaque_piece_percent": 37, "daylight_through_a_10_nm_film_percent": 16, "width_of_hyperbolic_range_eV": 0.0, "absorption_of_a_small_sphere_in_water_um2_per_um3": {"400 to 700 nm": 10, "700 to 1350 nm": 4.2}, "mean_interband_ε2_from_800_to_2500_nm": 42}, "ground_state": {"method": "r²SCAN", "program": "dft", "energy_above_hull_meV_per_atom": 41, "magnetic_order": "ferromagnetic"}, "notes_on_the_results": {"notes": ["The free electrons' plasma energy is 5.04 eV (5.5 across c and 3.8 along c). The plasmon is given for light polarised across c, where the crystal conducts best. That polarisation's ε₁ first rises through zero at 8.66 eV, but with an ε₂ of 2.3 that is too damped to count as a plasmon. With such a loss a zero counts only if its width is under a fifth of its energy, and this one's width is 3.52 eV. The lowest zero that is sharp, or has little loss, is the plasmon at 19.90 eV.", "Up to 8 eV, the mean ε₂ of the transitions between bands has a local peak of 56 at 0.6 eV. For light polarised across c, the ε₂ of the transitions between bands is already over 1 at 0.3 eV, the lowest energy that is looked at, so no onset is given. A clear window, in which it stays under 1 just above the plasmon, is looked for only where the plasmon lies under 5 eV.", "At 633 nm, by axis, ε is −0.31 + 28i across c and 4.9 + 29i along c.", "The absorption of a small sphere of it in water has no strong, clear peak between 0.5 and 5 eV, but rises to 78 μm² per μm³ by 5 eV. The sphere's plasmon needs ε₁ near −3.5 and a small ε₂.", "From 1.48 eV to 2.28 eV, ε₁ is negative for one polarisation and positive for another, and that is the widest of several such stretches. But to count as hyperbolic it has to be larger in size than ε₂ in both, and no such range is 0.05 eV wide. Within that stretch it comes nearest at 1.56 eV, where ε is −1.4 + 31i across c and 2.0 + 29i along c.", "The remaining notes are on the crystal's structure and ground state.", "The crystal's relaxation moved far from the starting structure."]}, "run_times": {"this_property": ["r²SCAN single point with independent-particle optics (10 atoms, 676 k-points, 338-point k-mesh for the optics, 190 bands, k·p interpolation between the k-points, spin-polarised): 2.1 min on 16 vCPUs (Intel Xeon)."]}}